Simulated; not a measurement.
{"formula": "Ag3Au12In", "space_group": "P-6m2", "property": "relaxed structure and formation energy", "method": {"name": "r²SCAN", "program": "dft", "known_error": "On alloys and other crystals with few anions or none in our tests, it missed measured formation enthalpies by 0.05 eV per atom and volumes by 1.5% on average. Its competing phases and elements may have used any of our builds. Put on one zero, their energies agreed within 0.13 meV per atom in nine of ten, but about one magnetic run in fifty ended in another state."}, "notes": ["A learned potential took the relaxation's first steps, and DFT finished it. No distortion of lower symmetry was looked for, except any that an order of spins or orbitals brings, so the crystal may be unstable against one.", "The values with spin–orbit coupling rest on a further run, with no atom moved. All the others leave it out.", "The hull is built from a list of measured and predicted phases of these elements, in the same method. Most of those were relaxed by a learned potential and then loosely by DFT, which in a few left the potential's cell as it was.", "In our tests the cohesive energies of 22 transition metals missed by 0.4 eV per atom on average, and a compound carries its elements' errors in proportion.", "The states at the Fermi level are averaged over about 0.1 eV.", "A label such as Ag1 counts that element's sites, in the structure's order.", "The formation energy is relative to fcc Ag, fcc Au and tetragonal In."], "structure": {"cell": {"a": 5.805, "c": 9.694}, "sites": [["Ag", "1a", 0, 0, 0], ["Ag", "2h", "1/3", "2/3", 0.248], ["Au", "3j", 0.5, 0.5, 0], ["Au", "3k", 0.1667, 0.8333, 0.5], ["Au", "6n", 0.8337, 0.1663, 0.2476], ["In", "1f", "2/3", "1/3", 0.5]], "relaxed_in": "r²SCAN", "before_relaxation": {"source": "a calculated one, made by putting other elements into a structure from the Materials Project or the Crystallography Open Database and relaxing it with the learned potential PET-OMat", "space_group": "P-6m2", "cell": {"a": 5.859, "c": 9.777}, "sites": [["Ag", "1a", 0, 0, 0], ["Ag", "2h", "1/3", "2/3", 0.2478], ["Au", "3j", 0.4996, 0.5004, 0], ["Au", "3k", 0.1671, 0.8329, 0.5], ["Au", "6n", 0.8338, 0.1662, 0.2473], ["In", "1f", "2/3", "1/3", 0.5]]}}, "values": {"formation_energy_eV_per_atom": -0.074, "energy_above_hull_meV_per_atom": 6, "cohesive_energy_eV_per_atom": 3.33, "band_gap_eV": 0.0, "states_at_fermi_level_per_eV_per_atom": 0.3, "unenhanced_sommerfeld_coefficient_mJ_per_K2_per_mol_of_atoms": 0.71, "density_g_per_cm3": 16.45, "volume_Å3_per_atom": 17.68, "magnetic_order": "none", "formation_energy_with_spin_orbit_eV_per_atom": -0.072, "band_gap_with_spin_orbit_eV": 0.0, "states_at_fermi_level_with_spin_orbit_per_eV_per_atom": 0.3, "dimensions_of_bonding": 3, "is_polar": false, "nearest_neighbours_Å": {"Ag–Au": 2.9, "Au–Au": 2.9, "Au–In": 2.9}, "neighbours": {"Ag1": "12 Au (6 at 2.90 and 6 at 2.92 Å) [anticuboctahedron]", "Ag2": "12 Au (6 at 2.90, 3 at 2.93 and 3 at 2.96 Å) [cuboctahedron]", "Au1": "8 Au (4 at 2.90 and 4 at 2.93 Å) and 4 Ag (2 at 2.90 and 2 at 2.93 Å) [anticuboctahedron]", "Au2": "8 Au (4 at 2.90 and 4 at 2.96 Å), 2 In at 2.90 Å and 2 Ag at 2.96 Å [anticuboctahedron]", "Au3": "8 Au at 2.90 to 2.96 Å, 3 Ag (2 at 2.90 and 1 at 2.92 Å) and 1 In at 2.97 Å [cuboctahedron]", "In": "12 Au (6 at 2.90 and 6 at 2.97 Å) [anticuboctahedron]"}, "lowest_mixture_of_other_formulas": [{"formula": "AgAu3", "space_group": "Pm-3m", "share_of_atoms": 0.75, "formation_energy_eV_per_atom": -0.06, "structure_is_from": "the Materials Project"}, {"formula": "Au10In3", "space_group": "P6_3/m", "share_of_atoms": 0.232, "formation_energy_eV_per_atom": -0.131, "structure_is_from": "the Materials Project"}, {"formula": "AuIn", "space_group": "Cmcm", "share_of_atoms": 0.018, "formation_energy_eV_per_atom": -0.28, "structure_is_from": "our own calculations"}], "energy_above_that_mixture_meV_per_atom": 6}, "notes_on_the_results": {"notes": ["Another structure of this formula, one from Alexandria in space group P4/mmm, lies 1 meV per atom above the crystal, which counts as a tie, and has nearly the same volume.", "No lower state came from starting with parallel spins."]}, "run_times": {"relaxation_and_ground_state": ["The learned potential PET-MAD, first guess at the structure, which DFT may not use (16 atoms): 11 s on 4 vCPUs (AMD EPYC).", "r²SCAN single point, 5 runs (16 atoms): from 21 s (48 k-points, spin-polarised) to 87 s (405 k-points) on 4 vCPUs (Intel Xeon), summing to 4.7 min.", "r²SCAN relaxation, 2 runs (16 atoms, 5 steps): 16 s (196 k-points) and 27 s (405 k-points) on 16 vCPUs.", "r²SCAN single point with band energies (16 atoms, 196 k-points, bands at 90 k-points): 24 s on 16 vCPUs (Intel Xeon).", "r²SCAN single point with density of states (16 atoms, 75 k-points, 600-point k-mesh for the density of states): 21 s on 16 vCPUs (Intel Xeon).", "r²SCAN+SOC single point with density of states (16 atoms, 75 k-points, 600-point k-mesh for the density of states): 52 s on 16 vCPUs (Intel Xeon).", "Together these used 57 vCPU-minutes."]}}